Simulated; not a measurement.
{"formula": "MnPdTe4", "space_group": "C2/m", "property": "Bader charges", "method": {"name": "r²SCAN+rVV10, with Bader's analysis of the density", "program": "our DFT code", "known_error": "In our tests on over 100 crystals, our DFT code's and VASP's mean charges of an element differed by 0.01 e in the median, and by about 0.3 e at most, in perchlorates, where our DFT code's match a calculation with all the electrons."}, "notes": ["Sites are numbered by element in the order of the structure's list, and are given only where an element's atoms differ by 0.05 e or more.", "A Bader charge is not an oxidation state: in a salt it's usually smaller, and in an alloy it also counts how the atoms share the space.", "Our own script averages the atoms' charges, and gives any maximum of the density on a bond between two like atoms of a non-metal or metalloid to those atoms.", "Electrons between the atoms, as in an electride, count as an atom's unless the density has a maximum there.", "The values leave out spin–orbit coupling.", "The remaining notes are on the crystal's structure and ground state.", "r²SCAN+rVV10 can give a metal moments that are too large, or that the real one lacks, and can choose the wrong order."], "values": {"mean_charges_e": {"Mn": 0.84, "Pd": -0.14, "Te": -0.18}, "charges_of_unlike_sites_e": {"Te1": -0.1, "Te2": -0.25}, "mean_basin_volumes_Å3": {"Mn": 12.6, "Pd": 18.1, "Te": 30.4}}, "structure": {"cell": {"a": 13.082, "b": 3.99, "c": 6.973, "beta": 123.24}, "sites": [["Mn", "2a", 0, 0, 0], ["Pd", "2d", 0, 0.5, 0.5], ["Te", "4i", 0.1301, 0, 0.4663], ["Te", "4i", 0.3695, 0, 0.0357]], "relaxed_in": "r²SCAN+rVV10", "starting_structure": "a calculated one, made by putting other elements into a structure from the Materials Project or the Crystallography Open Database and relaxing it with the learned potential PET-OMat"}, "ground_state": {"method": "r²SCAN+rVV10", "program": "our DFT code", "energy_above_hull_meV_per_atom": 24, "magnetic_order": "antiferromagnetic"}, "run_times": {"this_property": ["Our DFT code, r²SCAN+rVV10 single point with Bader charges (12 atoms, 320 k-points, spin-polarised): 56 s on 16 vCPUs (AMD EPYC)."]}}